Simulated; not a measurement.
{"formula": "Ag2MgSiSe3S", "space_group": "Cm", "property": "point defect", "of": {"defect": "N on Se's site", "site": ["Se", "4b", 0.1082, 0.2273, 0.7121]}, "method": {"name": "HSE06 supercell at one k-point, with the atoms held where r²SCAN left them after a search in PBEsol, and corrected for its size", "program": "VASP 6.6.1, with our DFT code for the band gap and the permittivities, and pydefect 0.10.1 for the correction", "known_error": "Only two deep acceptors' levels were checked, which were 0.06 and 0.13 eV deeper than measured."}, "notes": ["Only the nearest neighbours are listed, so longer bonds may be left out.", "The remaining notes are on the crystal's structure and ground state.", "r²SCAN puts Cu's and Ag's filled d levels too high, so such a compound's gap is typically 0.6 to 1.1 eV too narrow, and can close."], "caution": "Some of these results are doubtful; see the notes after them.", "values": {"host_band_gap_eV": 1.9, "stable_charges": [0, -1], "transition_levels": [{"charges": "0/-1", "above_valence_band_eV": null, "below_conduction_band_eV": null}]}, "structure": {"cell": {"a": 7.998, "b": 8.095, "c": 7.183, "beta": 123.52}, "sites": [["Ag", "4b", 0, 0.2327, 0], ["Mg", "2a", 0.4898, 0, 0.482], ["Si", "2a", 1.0006, 0, 0.4858], ["Se", "2a", 0.6573, 0, 0.2548], ["Se", "4b", 0.1082, 0.2273, 0.7121], ["S", "2a", 0.1167, 0, 0.2787]], "relaxed_in": "r²SCAN", "starting_structure": "a calculated one from the Open Quantum Materials Database"}, "ground_state": {"method": "r²SCAN", "program": "our DFT code", "energy_above_hull_meV_per_atom": 54, "magnetic_order": "none"}, "notes_on_the_results": {"notes": ["Charges from +1 to −1 were calculated, in a supercell of 48 atoms whose images lie 10.8 Å apart. There, at one mean-value k-point, away from Γ, VASP relaxed ten defect structures with PBEsol, and then, with r²SCAN, the best at each charge that the defect held. A relaxation stops, often at its first step in the second functional, once it is predicted to gain under 4 meV more in the first or 8 meV in the second, and that gain is counted. One that runs out of steps may have up to 50 meV left. The size correction (after Kumagai and Oba) uses a static permittivity of 8.3 to 8.6 by axis. Of two sites it is on the one that is lowest at a charge of −1, by 0.05 eV in PBEsol. Its other charges were started only there, and on another site its levels may differ.", "VASP then ran HSE06 on two of the defect's structures and on the perfect cell, with the atoms held. Those are the states that were stable in r²SCAN or might become so, and the hybrid hasn't tested any other charge. The valence-band top is the perfect cell's highest level, moved by r²SCAN's step from its k-point to the true top, and the gap of 1.9 eV is HSE06's by our DFT code.", "A carrier is widely spread in the hybrid. In so small a cell its exchange with itself and the size correction then make its level too deep, so that isn't settled. In our tests such acceptors came out 0.15 to 0.35 eV deeper than measured.", "As the Fermi level rises through the gap, the defect's charge goes from 0 to −1. (0/−1) isn't settled, and came out 0.34 eV above the valence-band top and 1.56 eV below the conduction-band bottom. No positive state was found to be stable in the gap.", "Counting from the valence-band top, the study from r²SCAN's energies, in the same gap, has (0/−1) at 0.21 eV.", "At a charge of −1, it has 1 Si at 1.67 Å, 1 Mg at 2.02 Å and 2 Ag at 2.26 Å, where Se had 1 Si at 2.29 Å, 1 Mg at 2.60 Å and 2 Ag at 2.65 Å, and lies 0.3 Å off the site. At a charge of 0, with one unpaired electron and 35% of the atoms' spin on one N and one Ag, it has 1 Si at 1.69 Å, 1 Mg at 2.05 Å and 2 Ag at 2.20 to 2.23 Å, where Se had 1 Si at 2.29 Å, 1 Mg at 2.60 Å and 2 Ag at 2.65 Å, and lies 0.4 Å off the site, and 2 Ag atoms have moved 0.7 to 0.9 Å towards the defect's site.", "At a charge of 0 a carrier has a wide orbital, which in so small a cell gains up to 0.11 eV too much by exchange with itself, so it may be bound that much less.", "At a charge of +1 at least one starting structure didn't settle, or rearranged the whole cell, and is left out."]}, "run_times": {"this_property": ["Our DFT code, r²SCAN single point (8 atoms, 60 k-points): 12 s on 4 vCPUs (AMD EPYC).", "Our DFT code, HSE06 single point with band energies (8 atoms, 75 k-points, bands at 1 k-point): 1.7 min on 16 vCPUs (AMD EPYC).", "Our DFT code, r²SCAN single point with band energies (8 atoms, 100 k-points, bands at 4 k-points): 18 s on 4 vCPUs (AMD EPYC).", "Our DFT code, r²SCAN DFPT Γ-point phonons, permittivity and Born charges with their ground state (8 atoms, 128 k-points, further k-points of its own for the field's response): 88 s on 16 vCPUs (AMD EPYC).", "pydefect, finite-size charge corrections, 10 runs: 3 to 4 s each on 4 vCPUs (AMD EPYC), summing to 31 s.", "Its runs, timed or not, include those on the perfect crystal, and the semilocal search for the defect's structures."]}}